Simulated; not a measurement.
{"formula": "SbAsO3", "space_group": "P2_1/c", "property": "Seebeck coefficient against doping and temperature", "of": {"carriers": "electrons"}, "method": {"name": "Boltzmann equation at a constant relaxation time, on HSE06's bands with spin–orbit coupling, as our own script fitted them to its levels and r²SCAN's", "program": "The DFT code and BoltzTraP2 26.3.1", "known_error": "In our only tests with gaps over 1 eV in r²SCAN, on three oxides and TiCoSb, whose gaps reach 2.2 eV, it fell short of all 14 measured coefficients, typically by a third. Our checks add no k-points between the lines that a note describes, so a value can occasionally be off by several times what they show, above all where many bands cross near an edge, as in a supercell."}, "notes": ["Each mass is that of one parabolic band with as many electrons and the same conductivity or Seebeck coefficient.", "The values without an axis are for grains of all orientations side by side. In so low a symmetry the axes are the conductivity's principal ones, which are found anew at each doping and temperature.", "While one sign of carrier conducts, the coefficient depends on how the relaxation time changes with energy, and not on its length. The second set of values has scattering in proportion to the density of states, which in doped crystals missed measurements by more, nearly always falling short, and sometimes had the wrong sign.", "The highest power factor is sought among the dopings of 10¹⁷ to 10²¹ per cm³ that give the coefficient the carriers' own sign, and leave the Fermi level within 0.5 eV of the gap.", "Doping only moves the Fermi level in the static crystal's bands, which is crude at 10²¹ per cm³. Phonon drag and polarons are left out, and whether the crystal can be so doped or so heated isn't calculated.", "The remaining notes are on the crystal's structure and ground state.", "The gap in r²SCAN+rVV10 is typically 20 to 30% too narrow, by our tests."], "structure": {"cell": {"a": 4.553, "b": 13, "c": 6.735, "beta": 127.26}, "sites": [["Sb", "4e", 0.1846, 0.1444, 0.1772], ["As", "4e", 0.2801, 0.094, 0.7442], ["O", "4e", 0.0162, 0.5935, 0.6658], ["O", "4e", 0.1369, 0.2102, 0.5687], ["O", "4e", 0.3452, 0.6396, 0.4526]], "relaxed_in": "r²SCAN+rVV10", "starting_structure": "a measured one from the Crystallography Open Database"}, "values": {"net_doping_per_cm3": [1e+18, 1e+19, 1e+20, 1e+21], "seebeck_coefficient_microvolt_per_K": {"300 K": [-554, -357, -174, -53], "600 K": [-654, -457, -264, -103], "900 K": [-712, -514, -318, -140]}, "seebeck_coefficient_with_scattering_by_density_of_states_microvolt_per_K": {"300 K": [-498, -301, -116, -17], "600 K": [-585, -387, -194, -47], "900 K": [-643, -445, -250, -83]}, "seebeck_coefficient_by_axis_microvolt_per_K": {"best conducting": {"300 K": [-549, -352, -168, -68], "600 K": [-643, -445, -252, -129], "900 K": [-737, -539, -344, -166]}, "second": {"300 K": [-547, -350, -167, -45], "600 K": [-653, -456, -269, -87], "900 K": [-696, -498, -302, -121]}, "third": {"300 K": [-576, -379, -195, -41], "600 K": [-674, -475, -275, -81], "900 K": [-700, -501, -303, -119]}}, "conductivity_over_relaxation_time_1e18_per_ohm_m_s": {"300 K": [0.027, 0.27, 2.6, 17], "600 K": [0.022, 0.21, 2.1, 16], "900 K": [0.017, 0.17, 1.7, 14]}, "conductivity_over_relaxation_time_by_axis_1e18_per_ohm_m_s": {"best conducting": {"300 K": [0.034, 0.34, 3.1, 21], "600 K": [0.025, 0.25, 2.4, 19], "900 K": [0.019, 0.19, 1.9, 18]}, "second": {"300 K": [0.031, 0.31, 2.9, 19], "600 K": [0.023, 0.23, 2.2, 16], "900 K": [0.019, 0.19, 1.8, 14]}, "third": {"300 K": [0.017, 0.17, 1.8, 13], "600 K": [0.017, 0.17, 1.6, 11], "900 K": [0.014, 0.14, 1.3, 9.4]}}, "fermi_level_above_the_conduction_band_bottom_eV": {"300 K": [-0.1, -0.04, 0.03, 0.17], "600 K": [-0.27, -0.15, -0.02, 0.15], "900 K": [-0.46, -0.29, -0.1, 0.12]}, "conductivity_mass_in_electron_masses": {"300 K": [1.0, 1.0, 1.1, 1.6], "600 K": [1.3, 1.3, 1.4, 1.8], "900 K": [1.6, 1.6, 1.7, 2.1]}, "seebeck_mass_in_electron_masses": {"300 K": [1.6, 1.6, 1.6, 1.8], "600 K": [1.7, 1.7, 1.8, 1.9], "900 K": [1.8, 1.8, 1.8, 1.9]}, "highest_power_factor_over_relaxation_time_1e10_W_per_m_K2_s": {"300 K": 8.1, "600 K": 19, "900 K": 28}, "doping_at_that_power_factor_per_cm3": {"300 K": 2e+20, "600 K": 4e+20, "900 K": 7e+20}, "seebeck_coefficient_at_that_power_factor_microvolt_per_K": {"300 K": -133, "600 K": -158, "900 K": -167}, "gap_of_these_bands_eV": 4.46}, "ground_state": {"method": "r²SCAN+rVV10", "program": "dft", "energy_above_hull_meV_per_atom": 0, "magnetic_order": "none"}, "notes_on_the_results": {"notes": ["The bands are r²SCAN's, corrected by a fit to HSE06's own levels at 37 k-points. Near the edges the fit misses a point that is left out of it by about 3 meV, on average.", "The bands have a gap of 4.46 eV.", "The sums count the calculated bands' states within 1.2 eV of the band edges, with BoltzTraP2's limit on the Fermi function's argument (fd._FD_XMAX) set to 60. For the second set, our script finds the mean squared velocity at each energy in bins of 0.005 meV, on up to eight randomly shifted k-meshes.", "BoltzTraP2 interpolated the bands from 1,494 k-points that symmetry leaves distinct, and misses further points near the edges by about 1 meV. The crystal's lattice planes lie up to 13.0 Å apart, so each k-point near a band edge was put on a line of 16 across the zone, at right angles to those planes. As a check, the sums were repeated with lines of half as many, and with a Fourier series that is smoother from one line to the next, each time with other random shifts. That changes the given tables of Seebeck coefficients and conductivities by 2% or less, with a coefficient's size taken as at least 86 μV/K and at most 500."]}, "run_times": {"this_property": ["r²SCAN single point (20 atoms, 30 k-points): 13 s on 4 vCPUs (AMD EPYC).", "r²SCAN single point (20 atoms, 112 k-points): 9 s on 16 vCPUs (AMD EPYC).", "r²SCAN single point with band energies, 2 runs (20 atoms, 30 k-points): 9 s (bands at 48 k-points) and 10 s (bands at 83 k-points) on 16 vCPUs (AMD EPYC).", "r²SCAN single point with band energies (20 atoms, 30 k-points, bands at 20 k-points): 17 s on 4 vCPUs (AMD EPYC).", "r²SCAN+SOC single point with band energies, 24 runs (20 atoms, 30 k-points): from 18 s (bands at 7 k-points) to 4.5 min (bands at 76 k-points) on 16 vCPUs, summing to 35 min.", "Gaussian-process model of a hybrid's correction to the bands, 3 runs: 1 to 3 s each on 4 vCPUs (AMD EPYC), summing to 6 s.", "HSE06+SOC single point with band energies, 3 runs (20 atoms, 12 k-points, light settings): from 91 s (bands at 9 k-points) to 2.5 min (bands at 12 k-points) on 32 vCPUs (AMD EPYC), summing to 5.8 min.", "BoltzTraP2, band interpolation and Boltzmann transport, 3 runs (20 atoms, 14 bands): from 30 s (794 irreducible k-points) to 55 s (1,494 irreducible k-points) on 4 vCPUs, summing to 2.1 min.", "Together these used 13 vCPU-hours."]}}